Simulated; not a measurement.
{"formula": "B2AsP", "space_group": "P-4m2", "property": "point defect", "of": {"defect": "interstitial H"}, "method": {"name": "DD-RSH-CAM supercell at one k-point, with the atoms held where r²SCAN left them after a search in PBEsol, and corrected for its size", "program": "VASP 6.6.1, with our DFT code for the band gap and the permittivities, and pydefect 0.10.1 for the correction", "known_error": "Hydrogen's levels were 0.13 eV from measured ones on average in eight semiconductors."}, "notes": ["Charges from +1 to −1 were calculated, in a supercell of 68 atoms whose images lie 9.9 Å apart. There, at one mean-value k-point, away from Γ, VASP relaxed twelve defect structures with PBEsol, and then, with r²SCAN, the best at each charge that the defect held. A relaxation stops, often at its first step in the second functional, once it is predicted to gain under 4 meV more in the first or 8 meV in the second, and that gain is counted. One that runs out of steps may have up to 50 meV left. The size correction (after Kumagai and Oba) uses a static permittivity of 9.1 to 9.2 by axis.", "Only its likeliest places were calculated, so a lower one may have been missed. Only the nearest neighbours are listed, so longer bonds may be left out.", "The remaining notes are on the crystal's structure and ground state.", "The gap in r²SCAN is typically 20 to 30% too narrow, by our tests."], "values": {"host_band_gap_eV": 1.79, "stable_charges": [1, 0, -1], "transition_levels": [{"charges": "+1/0", "above_valence_band_eV": 0.73, "below_conduction_band_eV": 1.06}, {"charges": "0/-1", "above_valence_band_eV": 1.54, "below_conduction_band_eV": 0.24}]}, "structure": {"cell": {"a": 3.293, "c": 4.661}, "sites": [["B", "2g", 0, 0.5, 0.2624], ["As", "1a", 0, 0, 0], ["P", "1c", 0.5, 0.5, 0.5]], "relaxed_in": "r²SCAN", "starting_structure": "a calculated one from the Alexandria database"}, "ground_state": {"method": "r²SCAN", "program": "our DFT code", "energy_above_hull_meV_per_atom": 29, "magnetic_order": "none"}, "notes_on_the_results": {"notes": ["VASP then ran DD-RSH-CAM on three of the defect's structures and on the perfect cell, with the atoms held. Those are the states that were stable in r²SCAN or might become so, and the hybrid hasn't tested any other charge. The valence-band top is the perfect cell's highest level, moved by r²SCAN's step from its k-point to the true top, and the gap of 1.8 eV is DD-RSH-CAM's by our DFT code. DD-RSH-CAM's share of exact exchange falls from 100% at short range to 11% at long range, which is the inverse of the crystal's electronic permittivity, and is half way between at 0.3 Å.", "As the Fermi level rises through the gap, the defect's charge goes from +1 to 0, then −1. (+1/0) lies 0.73 eV above the valence-band top and 1.06 eV below the conduction-band bottom. (0/−1) lies 1.54 eV above the valence-band top and 0.24 eV below the conduction-band bottom.", "Counting from the valence-band top, the study from r²SCAN's energies, in HSE06's gap of 1.8 eV, has (+1/0) at 0.67 eV; (0/−1) at 1.59 eV. That puts (+1/0) 1.14 eV and (0/−1) 0.21 eV below HSE06's conduction-band bottom.", "At a charge of +1, it has 1 B at 1.31 Å and 1 P at 1.47 Å. At a charge of 0, with one unpaired electron and 65% of the atoms' spin on one P and one B, it has 1 B at 1.25 Å. At a charge of −1, it has 1 B at 1.25 Å."]}, "run_times": {"this_property": ["Our DFT code, r²SCAN DFPT permittivity and Born charges with their ground state (4 atoms, 490 k-points, 1,690-point k-mesh for the density and further k-points of its own for the field's response): 29 s on 4 vCPUs (AMD EPYC).", "Our DFT code, RPA@r²SCAN dielectric matrix at one q-point with its ground state (4 atoms, 8 k-points, 454 empty bands, 150 eV screening cutoff): 5 s on 4 vCPUs (Intel Xeon).", "Our DFT code, DD-RSH-CAM single point (4 atoms, 256 k-points): 14 s on 16 vCPUs (Intel Xeon).", "Our DFT code, DD-RSH-CAM's screened stand-in single point with band energies (4 atoms, 256 k-points, bands at 3 k-points): 19 s on 16 vCPUs (Intel Xeon).", "Our DFT code, r²SCAN single point (4 atoms, 245 k-points): 5 s on 4 vCPUs (Intel Xeon).", "Our DFT code, HSE06 single point with band energies (4 atoms, 256 k-points, bands at 3 k-points): 16 s on 16 vCPUs (Intel Xeon).", "Our DFT code, r²SCAN single point with band energies (4 atoms, 567 k-points, bands at 4 k-points): 7 s on 4 vCPUs (Intel Xeon).", "Our DFT code, r²SCAN DFPT Γ-point phonons, permittivity and Born charges with their ground state (4 atoms, 490 k-points, 1,690-point k-mesh for the density and further k-points of its own for the field's response): 53 s on 4 vCPUs (AMD EPYC).", "pydefect, finite-size charge corrections, 14 runs: 2 to 3 s each on 4 vCPUs (AMD EPYC), summing to 32 s.", "Its runs, timed or not, include those on the perfect crystal, and the semilocal search for the defect's structures."]}}